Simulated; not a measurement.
{"formula": "LaZnGa2Al", "space_group": "I-4m2", "property": "electric field gradients and quadrupole couplings", "method": {"name": "r²SCAN", "program": "dft", "known_error": "In our tests on 74 crystals, 83 quadrupole couplings of various elements lay typically 10% from the measured ones, and within 25% four times in five, though small ones can be far off."}, "notes": ["The gradients are for atoms at rest. Vzz is the tensor's principal value of largest size. A coupling is the size of eQVzz/h, for the isotope's tabulated quadrupole moment Q (Stone, IAEA, INDC(NDS)-0833, 2021)."], "caution": "Some of these results are doubtful; see the notes after them.", "structure": {"cell": {"a": 4.303, "c": 10.726}, "sites": [["La", "2a", 0, 0, 0], ["Zn", "2c", 0, 0.5, 0.25], ["Ga", "4e", 0, 0, 0.3836], ["Al", "2d", 0, 0.5, 0.75]], "relaxed_in": "r²SCAN", "starting_structure": "a calculated one from the Alexandria database"}, "values": {"sites": {"La": {"Vzz_1e21_V_per_m2": 5.46, "asymmetry": 0.0, "isotope": "139La", "quadrupole_coupling_size_MHz": 27.2, "highest_NQR_line_MHz": 5.83}, "Zn": {"Vzz_1e21_V_per_m2": -3.29, "asymmetry": 0.0, "isotope": "67Zn", "quadrupole_coupling_size_MHz": 9.7, "highest_NQR_line_MHz": 2.91}, "Ga": {"Vzz_1e21_V_per_m2": 2.01, "asymmetry": 0.44, "isotope": "69Ga", "quadrupole_coupling_size_MHz": 8.31, "highest_NQR_line_MHz": 4.28}, "Al": {"Vzz_1e21_V_per_m2": -1.91, "asymmetry": 0.0, "Vzz_axis": "along c", "isotope": "27Al", "quadrupole_coupling_size_MHz": 6.77, "highest_NQR_line_MHz": 2.03}}}, "ground_state": {"method": "r²SCAN", "program": "dft", "energy_above_hull_meV_per_atom": 0, "magnetic_order": "none"}, "notes_on_the_results": {"notes": ["By Löwdin's projections, Al's p orbital along the axis of Vzz holds 0.77 electrons, and the two across it 0.74 each on average. These counts move charge from anions to cations, so they compare only between sites with like neighbours, and to about 0.03 electron. In our tests an imbalance of under 0.2 electron followed the gradient poorly.", "At La, Zn and Ga, a coarser mesh of k-points may change the gradient by up to a quarter, or by 0.04 × 10²¹ V/m² where it is small."]}, "run_times": {"this_property": ["r²SCAN single point with electric field gradients, 2 runs (5 atoms): 21 s (1,944 k-points) and 35 s (4,000 k-points) on 4 vCPUs (AMD EPYC).", "r²SCAN single point (5 atoms, 864 k-points): 17 s on 4 vCPUs (AMD EPYC).", "Together these used 4.9 vCPU-minutes."]}}